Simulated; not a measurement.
{"formula": "Pd4Au4Bi", "space_group": "I4/mmm", "property": "optical response and colour of a metal", "method": {"name": "r²SCAN", "program": "dft", "known_error": "In our tests on 21 metals, its reflectance near 633 nm missed the measured one by 4 percentage points in the median, but by 19 to 28 in copper, TiN and AuAl₂, and in an earlier test by 38 in VN."}, "notes": ["The spectrum is that of independent particles, without local fields or spin–orbit coupling. The free electrons' damping isn't calculated, but taken as 0.1 eV. The transitions between bands are smeared by 0.1 eV, and their lifetimes, which would smooth peaks and dips, are left out.", "A reflectance is a flat surface's at normal incidence, and the colour is that of its mirror reflection in daylight. They and ε are means over polarisations. The film is free-standing and has that mean ε, and the sunlight is AM1.5G. The sphere is far smaller than the wavelength, and a value for a range is a mean over photon energy.", "r²SCAN puts the filled d bands of Au too high, so any transitions from them begin too low, in a true metal by some tenths of an eV.", "The lowest plasmon is taken as the first energy at which ε₁ rises through zero with an ε₂ under 2, or under 5 if that zero is sharp."], "structure": {"cell": {"a": 8.763, "c": 4.023}, "sites": [["Pd", "8h", 0.3313, 0.3313, 0], ["Au", "8i", 0.3357, 0, 0], ["Bi", "2a", 0, 0, 0]], "relaxed_in": "r²SCAN", "starting_structure": "a calculated one from the Alexandria database"}, "values": {"unscreened_plasma_energy_of_free_electrons_eV": 4.42, "least_unscreened_plasma_energy_over_polarisations_eV": 4.13, "polarisation_of_plasmon_and_onset": "along c", "lowest_plasmon_eV": null, "interband_onset_eV": null, "reflectance_percent": {"450 nm": 56, "550 nm": 59, "633 nm": 63, "650 nm": 64}, "permittivity_at_633_nm": {"ε1": -8.5, "ε2": 19}, "interband_ε2": {"0.5 eV": 103, "0.75 eV": 69, "1 eV": 45, "1.25 eV": 32, "1.5 eV": 28, "2 eV": 18, "3 eV": 11, "5 eV": 6.0}, "plasmonic_quality_−ε1/ε2_at_633_nm": 0.46, "colour_CIELAB": {"L*": 82, "a*": 2, "b*": 3, "C*": 4}, "sunlight_absorbed_by_an_opaque_piece_percent": 34, "daylight_through_a_10_nm_film_percent": 26, "width_of_hyperbolic_range_eV": 0.0, "absorption_of_a_small_sphere_in_water_um2_per_um3": {"400 to 700 nm": 18, "700 to 1350 nm": 4.2}, "mean_interband_ε2_from_800_to_2500_nm": 51}, "ground_state": {"method": "r²SCAN", "program": "dft", "energy_above_hull_meV_per_atom": 40, "magnetic_order": "none"}, "notes_on_the_results": {"notes": ["The free electrons' plasma energy is 4.42 eV (4.1 across c and 5.0 along c). The plasmon is given for light polarised along c, where the crystal conducts best. That polarisation's ε₁ first rises through zero at 5.16 eV, but with an ε₂ of 5.6 that is too damped to count as a plasmon. That polarisation has no plasmon up to 24 eV.", "For light polarised along c, the ε₂ of the transitions between bands is already over 1 at 0.3 eV, the lowest energy that is looked at, so no onset is given.", "At 633 nm, by axis, ε is −5.6 + 20i across c and −14 + 16i along c. Depending on the polarisation, it reflects 60% across c and 71% along c, a contrast of 11 points.", "The absorption of a small sphere of it in water has no strong, clear peak between 0.5 and 5 eV, but rises to 70 μm² per μm³ by 5 eV. The sphere's plasmon needs ε₁ near −3.5 and a small ε₂.", "From 7.30 eV to 7.86 eV, ε₁ is negative for one polarisation and positive for another, and that is the widest of several such stretches. But to count as hyperbolic it has to be larger in size than ε₂ in both, and no such range is 0.05 eV wide. Within that stretch it comes nearest at 7.68 eV, where ε is −0.31 + 3.4i across c and 0.36 + 3.9i along c."]}, "run_times": {"this_property": ["r²SCAN single point with independent-particle optics (9 atoms, 375 k-points, 150 bands, k·p interpolation between the k-points): 93 s on 4 vCPUs (AMD EPYC)."]}}